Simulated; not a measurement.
{"series": "adsorption of a growth species, as the reaction changes (crystal: GaN; face: (000-1); cover: H; with one top atom in four uncovered)", "what_changes": "the reaction", "about": "These values are gathered from the members' own records, and the series may have further members that aren't given here. A pair of members is compared in the methods that have both. The methods disagree on it if two put it in opposite orders, each by more than any stated margin, and it's otherwise too close to tell if one is within that margin. Signs are counted likewise. A percentage is null where the mean size is within the margin. Agreement between methods doesn't show that they're right.", "quantities": [{"quantity": "the adsorption energy, in eV", "methods_and_checks": ["Plane-wave PAW DFT on slabs in the DFT code, with no zero-point terms. A learned potential proposed the structures, r²SCAN+rVV10 converged them, and any other method is a single point on those. This sort of step hasn't been checked against measurements. Where 17 of our saddles' energies from the gas were set against experiments, mostly for small molecules on silicon and metals, r²SCAN+rVV10 was off by 0.38 eV on average (70% of their mean size), and too low in 16. On the same structures the error was 0.30 eV (55%) in rev-vdW-DF2, 0.28 eV (51%) in RPBE. RPBE has no dispersion term, so can put a state that dispersion binds, as it does a large adsorbed molecule, far too high. The methods' agreement is therefore also counted without it."], "members": [{"member": "AlCH₃(g) → AlCH₃*", "r²SCAN+rVV10": -1.79, "HSE06-D3(BJ)": -1.85, "rev-vdW-DF2": -1.55, "RPBE": -0.91, "ωB97M-V": -1.61}, {"member": "GaCH₃(g) → GaCH₃*", "r²SCAN+rVV10": -1.35, "HSE06-D3(BJ)": -1.42, "rev-vdW-DF2": -1.12, "RPBE": -0.45, "ωB97M-V": -1.24}, {"member": "GaCl(g) → GaCl*", "r²SCAN+rVV10": -1.56, "HSE06-D3(BJ)": -1.68, "rev-vdW-DF2": -1.31, "RPBE": -0.65, "ωB97M-V": -1.5}, {"member": "GaH(g) → GaH*", "r²SCAN+rVV10": -1.58, "HSE06-D3(BJ)": -1.64, "rev-vdW-DF2": -1.33, "RPBE": -0.8, "ωB97M-V": -1.44}, {"member": "InCH₃(g) → InCH₃*", "r²SCAN+rVV10": -1.29, "HSE06-D3(BJ)": -1.38, "rev-vdW-DF2": -1.07, "RPBE": -0.38, "ωB97M-V": -1.23}], "agreement": {"margin": 0.03, "all methods but RPBE": {"on_each_member's_sign": {"agree": 5, "disagree": 0}, "on_each_pair's_order": {"agree": 8, "disagree": 0, "too_close_to_tell": 2}}, "all methods": {"on_each_member's_sign": {"agree": 5, "disagree": 0}, "on_each_pair's_order": {"agree": 8, "disagree": 1, "too_close_to_tell": 1}}, "HSE06-D3(BJ) against r²SCAN+rVV10": {"on_each_member's_sign": {"agree": 5, "disagree": 0}, "on_each_pair's_order": {"agree": 9, "disagree": 0, "too_close_to_tell": 1}, "mean_difference": -0.08, "mean_absolute_difference_as_percent_of_the_mean_size": 5.3, "mean_absolute_difference_in_changes_between_members_as_percent_of_their_mean_size": 12.2}, "rev-vdW-DF2 against r²SCAN+rVV10": {"on_each_member's_sign": {"agree": 5, "disagree": 0}, "on_each_pair's_order": {"agree": 9, "disagree": 0, "too_close_to_tell": 1}, "mean_difference": 0.238, "mean_absolute_difference_as_percent_of_the_mean_size": 15.7, "mean_absolute_difference_in_changes_between_members_as_percent_of_their_mean_size": 6.5}, "ωB97M-V against r²SCAN+rVV10": {"on_each_member's_sign": {"agree": 5, "disagree": 0}, "on_each_pair's_order": {"agree": 8, "disagree": 0, "too_close_to_tell": 2}, "mean_difference": 0.11, "mean_absolute_difference_as_percent_of_the_mean_size": 7.3, "mean_absolute_difference_in_changes_between_members_as_percent_of_their_mean_size": 26.0}, "RPBE against r²SCAN+rVV10": {"on_each_member's_sign": {"agree": 5, "disagree": 0}, "on_each_pair's_order": {"agree": 9, "disagree": 0, "too_close_to_tell": 1}, "mean_difference": 0.876, "mean_absolute_difference_as_percent_of_the_mean_size": 57.9, "mean_absolute_difference_in_changes_between_members_as_percent_of_their_mean_size": 23.6}}}]}